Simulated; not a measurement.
{"formula": "La3Pd8Zn", "space_group": "R3m", "property": "plasma frequency and Fermi velocity", "method": {"name": "r²SCAN", "program": "The DFT code and BoltzTraP2 26.3.1", "known_error": "In our tests on 28 metals, its plasma frequencies missed the measured ones by 13% in the median and were mostly too high, most of all in the magnets Fe and FeSn, at 1.7 and 2.6 times the measured."}, "notes": ["BoltzTraP2 interpolated the bands from 98 irreducible k-points. The sums over the Fermi surface are at 300 K, without spin–orbit coupling. The plasma frequency is Drude's, unscreened. All electrons are taken to have one mean free path λ, which isn't calculated. Correlations that make electrons heavier are left out."], "structure": {"cell": {"a": 5.475, "c": 26.852}, "sites": [["La", "3a", 0, 0, 0], ["La", "3a", 0, 0, 0.1313], ["La", "3a", 0, 0, 0.5259], ["Pd", "3a", 0, 0, 0.3206], ["Pd", "3a", 0, 0, 0.8212], ["Pd", "9b", 0.1663, 0.8337, 0.4044], ["Pd", "9b", 0.1683, 0.8317, 0.9044], ["Zn", "3a", 0, 0, 0.6559]], "relaxed_in": "r²SCAN", "starting_structure": "a calculated one from the Alexandria database"}, "values": {"plasma_frequency_eV": 2.55, "rms_fermi_velocity_1e5_m_per_s": 3.74, "resistivity_times_mean_free_path_1e-16_ohm_m2": 29.0, "lowest_plasma_frequency_eV": 2.24, "highest_plasma_frequency_eV": 2.7, "resistivity_times_mean_free_path_along_best_axis_1e-16_ohm_m2": 25.7, "resistivity_times_mean_free_path_along_worst_axis_1e-16_ohm_m2": 38.8}, "ground_state": {"method": "r²SCAN", "program": "dft", "energy_above_hull_meV_per_atom": 87, "magnetic_order": "none"}, "notes_on_the_results": {"notes": ["The plasma frequency is 2.70 eV in the ab plane and 2.24 along c, with a root mean square of 2.55. On their own k-mesh, these sums have 0.35 states per eV and atom at the Fermi level.", "The resistivity times λ is 25.7 × 10⁻¹⁶ Ω m² in the ab plane and 38.8 along c, with a harmonic mean of 29.0."]}, "run_times": {"this_property": ["r²SCAN single point with band energies (12 atoms, 196 k-points, bands at 48 k-points): 40 s on 4 vCPUs (Intel Xeon).", "r²SCAN single point with band energies, 2 runs (12 atoms, 196 k-points): 37 s (bands at 98 k-points) and 83 s (bands at 320 k-points) on 16 vCPUs (Intel Xeon).", "BoltzTraP2, band interpolation and Boltzmann transport, 2 runs (12 atoms, 11 bands): 3 s (48 irreducible k-points) and 3 s (98 irreducible k-points) on 4 vCPUs (AMD EPYC).", "Together these used 35 vCPU-minutes."]}}